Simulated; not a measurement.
{"formula": "Yb2CuGe6", "space_group": "C2/m", "property": "orbital make-up of the electronic states", "method": {"name": "r²SCAN, with Löwdin's projections of the states", "program": "our DFT code", "known_error": "In our tests on 61 crystals, our DFT code and VASP agreed within 0.05 eV on a centre and 1 point on a share nine times in ten, but another choice of orbitals often changes a share by 10 to 60% of itself, and typically moves a centre by 0.1 eV, or by 0.3 for an early metal's d and 0.7 for a metal's p."}, "notes": ["Our DFT code projects the states on free atoms' orbitals, made orthogonal by Löwdin's method, and our own script averages over energy, so counts and shares are approximate.", "A shell's centre is the mean energy of the middle 80% of its filled states, over all its element's atoms, and its marks are the means around their 10% and 90% points. Its count includes its share of the bonds, so a formally empty shell has one too.", "Energies are from the Fermi level, and states are counted down to −12 eV, or −17 for Yb 5d, Ge 4s and Ge 4p. A shell may have gaps between its marks, so its centre is a mean and needn't be a level. Weight in a distant band can pull a mark far out, and the centre too.", "Densities of states are of both spins, and are converged to about 5%, except beside narrow peaks and in dips. Those at the Fermi level are averaged over about 0.1 eV, so beside a steep edge they take in its tail.", "The rest of the states lies in shells that aren't named, such as most elements' outer s, or in no orbital, as between the atoms. Most metals' empty p shells aren't projected on, so their neighbours' counts and shares take in part of that weight.", "The d shell of Yb is wide enough to take in part of the neighbours' states, so its weight in the filled states and at the Fermi level can be too high.", "These states are calculated without spin–orbit coupling, which would split Yb 4f.", "The remaining notes are on the crystal's structure and ground state.", "r²SCAN binds trivalent Yb too weakly, by about 0.6 eV for each Yb atom beyond its usual error, and divalent YbCl₂ by 0.4, in our tests against measurement. It also puts Yb's filled 4f levels too high, which narrows the gap of a compound of divalent Yb or closes it."], "caution": "The crystal's structure or ground state is in some doubt; see the notes after the results.", "structure": {"cell": {"a": 8.003, "b": 8.171, "c": 10.824, "beta": 100.64}, "sites": [["Yb", "8j", 0.0842, 0.2503, 0.3363], ["Cu", "4i", 0.1965, 0, 0.7875], ["Ge", "4i", 0.0568, 0, 0.1156], ["Ge", "4i", 0.1445, 0, 0.5627], ["Ge", "4i", 0.3592, 0, 0.4223], ["Ge", "4i", 0.4983, 0, 0.8846], ["Ge", "8j", 0.2209, 0.2766, 0.8848]], "relaxed_in": "r²SCAN", "starting_structure": "a calculated one from the Materials Project"}, "values": {"filled_shells": {"Yb 5d": {"electrons_per_atom": 2.0, "centre_eV": -3.99, "lower_mark_eV": -10.2, "upper_mark_eV": -0.6}, "Yb 4f": {"electrons_per_atom": 13.7, "centre_eV": -0.33, "lower_mark_eV": -0.4, "upper_mark_eV": -0.2}, "Cu 3d": {"electrons_per_atom": 9.7, "centre_eV": -3.76, "lower_mark_eV": -4.6, "upper_mark_eV": -2.6}, "Ge 4s": {"electrons_per_atom": 1.3, "centre_eV": -8.6, "lower_mark_eV": -11.5, "upper_mark_eV": -3.8}, "Ge 4p": {"electrons_per_atom": 2.7, "centre_eV": -3.23, "lower_mark_eV": -8.2, "upper_mark_eV": -0.9}}, "states_at_the_fermi_level_per_eV_per_atom": 0.55, "mean_states_per_eV_per_atom_in_ranges_from_the_fermi_level": {"−1.5 to 0 eV": 2.4, "−0.3 to 0 eV": 3.29, "0 to 0.3 eV": 0.39, "0 to 1.5 eV": 0.29}, "shares_at_the_fermi_level_percent": {"Yb 4f": 49, "Ge 4p": 28, "Yb 5d": 16, "Ge 4s": 3, "Cu 3d": 3, "the rest": 2}, "states_at_the_fermi_level_per_eV_per_atom_of_its_element": {"Yb 5d": 0.38, "Yb 4f": 1.21, "Cu 3d": 0.12, "Ge 4s": 0.025, "Ge 4p": 0.23}}, "ground_state": {"method": "r²SCAN", "program": "our DFT code", "energy_above_hull_meV_per_atom": 5, "magnetic_order": "none"}, "notes_on_the_results": {"notes": ["Within 1.5 eV of the Fermi level the density of states, per eV and atom and averaged over about 0.1 eV, is highest (12.80) at −0.35 eV. It stays above half of that from −0.42 to −0.23 eV. Within 1.5 eV of the Fermi level it is lowest (0.17) at +0.50 eV.", "The remaining notes are on the crystal's structure and ground state.", "Spin–orbit coupling takes the ground state's density of states at the Fermi level from 0.55 to 1.32 per eV per atom. So large a change may come from a sharp peak, and is then unreliable."]}, "run_times": {"this_property": ["Our DFT code, r²SCAN single point with density of states (18 atoms, 196 k-points, 1,008-point k-mesh for the density of states): 2.0 min on 16 vCPUs (AMD EPYC)."]}}